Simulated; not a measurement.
{"formula": "SrSn3Sb4", "space_group": "Pnma", "property": "vacancy", "of": {"defect": "Sb vacancy", "site": ["Sb", "4c", 0.0712, 0.25, 0.9716], "charge": 0}, "method": {"name": "r²SCAN+rVV10 supercell, relaxed in a fixed cell", "program": "dft", "known_error": "In 25 pure metals the vacancy's energy was 0.3 eV from the measured one on average and up to 1.1 eV off; no alloy or metallic compound was checked, and of magnetic compounds only two oxides, whose O vacancies were 0.3 and 0.9 eV too high."}, "notes": ["It is in a supercell of 96 atoms that repeats every 10.1 Å.", "Its cell was run without spin, so no moment was looked for.", "In the compound the chemical potential of Sb is at most its element's, and wherever it is lower, the vacancy costs less by as much.", "An element's sites are numbered in the order in which the structure lists them.", "The values leave out spin–orbit coupling."], "caution": "The crystal's structure or ground state is in some doubt; see the notes after the results.", "structure": {"cell": {"a": 10.132, "b": 4.374, "c": 23.186}, "sites": [["Sr", "4c", 0.0601, 0.25, 0.1308], ["Sn", "4c", 0.2757, 0.25, 0.2501], ["Sn", "4c", 0.3501, 0.25, 0.0117], ["Sn", "4c", 0.46, 0.25, 0.8494], ["Sb", "4c", 0.0366, 0.25, 0.7675], ["Sb", "4c", 0.0712, 0.25, 0.9716], ["Sb", "4c", 0.203, 0.25, 0.5928], ["Sb", "4c", 0.2086, 0.25, 0.3735]], "relaxed_in": "r²SCAN+rVV10", "starting_structure": "a measured one from the Crystallography Open Database"}, "values": {"formation_energy_with_its_atom_put_in_its_element_eV": 1.35, "the_same_with_no_atom_moved_eV": 1.74, "element_as": "rhombohedral Sb (space group R-3m)", "change_of_net_moment_muB": null}, "ground_state": {"method": "r²SCAN+rVV10", "program": "dft", "energy_above_hull_meV_per_atom": 0, "magnetic_order": "none"}, "notes_on_the_results": {"notes": ["Of the sites that DFT relaxed, the cheapest is Sb2.", "Relaxing moves the nearest atoms: 2 Sb by 0.37 Å inwards; 1 Sn by 1.39 Å inwards; 2 Sr by 0.03 Å inwards. The distances that shorten by 0.4 Å or more, to under 3.6 Å, are 2 Sb–Sn from 4.81 to 3.36 Å.", "A learned potential (PET-OMat) gave DFT its first guesses. It also pushed the atoms around this vacancy to look for other minima, and the lowest that it reached in that way led DFT to the form that counts. Such a search can miss a still lower one. Also relaxed: Sb2 from its first guess, 0.07 eV higher (its largest move is Sn's 0.46 Å); Sb4, 0.24 eV higher (its largest move is Sn's 0.45 Å and its shortest new contact is Sn–Sn at 3.41 Å); Sb3, 0.43 eV higher (its largest move is Sn's 0.67 Å); Sb1, 0.48 eV higher. Part of that comparison is only on the relaxation's coarser k-points.", "The remaining notes are on the crystal's structure and ground state.", "The ground state's bands, in r²SCAN+rVV10, touch or overlap only slightly, and that functional can close a real gap."]}, "run_times": {"this_property": ["The learned potential PET-OMat, relaxations of a supercell with a vacancy (95 atoms, 4 defect positions): 92 s on 16 vCPUs (AMD EPYC).", "r²SCAN+rVV10 relaxation in a fixed cell, 9 runs (6 k-points): from 67 s (96 atoms, 6 steps) to 3.0 min (95 atoms, 10 steps) on 16 vCPUs, summing to 18 min.", "r²SCAN+rVV10 relaxation in a fixed cell (95 atoms, 6 k-points, 12 steps): 10 s on one H100 GPU.", "r²SCAN+rVV10 single point, 3 runs: from 40 s (32 atoms, 18 k-points) to 4.1 min (95 atoms, 6 k-points) on 4 vCPUs (Intel Xeon 6975P-C), summing to 7.4 min.", "r²SCAN+rVV10 single point, 3 runs (95 atoms, 6 k-points): 5 s each on one H100 GPU, summing to 15 s.", "r²SCAN+rVV10 single point, 2 runs (95 atoms, 48 k-points): 6.2 min each on 16 vCPUs (AMD EPYC).", "Together these used 9.0 vCPU-hours and 25 s of an H100.", "Its runs, timed or not, include those on the perfect crystal, but not any shared ones behind its element's energy."]}}